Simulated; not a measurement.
{"formula": "Sr2SF2", "space_group": "P-3m1", "property": "band gap under pressure", "method": {"name": "r²SCAN, from cells of slightly less and more volume with the shape and atoms relaxed, at 0 K", "program": "dft", "known_error": "In our tests of r²SCAN on nine mostly stiff crystals without moments, the gap's dE/d ln V was on average 1.0 eV from the measured one and its dE/dP 7 meV per GPa, though a soft crystal's error per GPa can be many times that."}, "notes": ["The remaining notes are on the crystal's structure and ground state.", "The gap in r²SCAN is typically 20 to 30% too narrow, by our tests."], "structure": {"cell": {"a": 4.163, "c": 6.891}, "sites": [["Sr", "2d", "1/3", "2/3", 0.2573], ["S", "1a", 0, 0, 0], ["F", "2d", "1/3", "2/3", 0.6189]], "relaxed_in": "r²SCAN", "starting_structure": "a calculated one, made by putting other elements into a structure from the Materials Project or the Crystallography Open Database and relaxing it with the learned potential PET-OMat"}, "values": {"gap_slope_with_pressure_meV_per_GPa": 50.1, "gap_slope_with_log_volume_eV": -3.08, "least_direct_gap_slope_with_log_volume_eV": -3.14, "hydrostatic_bulk_modulus_GPa": 61.4}, "ground_state": {"method": "r²SCAN", "program": "dft", "energy_above_hull_meV_per_atom": 27, "band_gap_eV": 3.91, "magnetic_order": "none"}, "notes_on_the_results": {"notes": ["With 2% less and more volume (steps of 0.02 in ln V), and the shape and atoms relaxed, the pressure changes by +1.28 and −1.17 GPa, which is a bulk modulus of 61.4 GPa. Each 1% of volume changes a by 0.37% and c by 0.26%.", "The r²SCAN gap changes by +61 meV when squeezed and by −62 meV when stretched, so dE/d ln V is −3.08 eV and dE/dP is 50.1 meV per GPa.", "The least direct gap changes by +62 meV when squeezed and by −63 meV when stretched, so its dE/d ln V is −3.14 eV and its dE/dP is 51.1 meV per GPa."]}, "run_times": {"this_property": ["r²SCAN relaxation in a fixed cell, 5 runs (5 atoms, 450 k-points): from 7 s (1 step) to 11 s (4 steps) on 4 vCPUs (AMD EPYC), summing to 43 s.", "r²SCAN single point with band energies, 3 runs (5 atoms, 144 k-points, bands at 46 k-points): 7 s each on 4 vCPUs (AMD EPYC), summing to 21 s.", "Together these used 4.3 vCPU-minutes."]}}